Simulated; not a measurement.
{"formula": "V2O5", "space_group": "Cmcm", "property": "point defect", "of": {"defect": "interstitial H"}, "method": {"name": "r²SCAN+rVV10 supercell at one k-point, searched from several starting structures in PBEsol, corrected for its size, and set against HSE06's band edges", "program": "VASP 6.6.1, with our DFT code for the band edges and the permittivity, and pydefect 0.10.1 for the correction"}, "notes": ["The remaining notes are on the crystal's structure and ground state.", "In our tests on thirteen oxides of pentavalent V, the gap in r²SCAN was from 13% narrower than the measured one to 30% wider, and more often wider."], "caution": "Some of these results are doubtful; see the notes after them.", "values": {"host_band_gap_eV": 3.7, "stable_charges": [1, 0], "further_charges_may_be_stable": true, "transition_levels": [{"charges": "+1/0", "above_valence_band_eV": 2.98, "below_conduction_band_eV": 0.72, "kind": "electron localised at the defect"}], "formation_energy_with_fermi_level_at_valence_band_top_eV": {"+1": -1.78, "0": 1.2, "-1": 5.89}, "formation_energy_with_fermi_level_in_mid_gap_eV": 0.07, "growth_for_these_energies": {"chemical_potentials_from_elements_at_0_K_eV": {"H": -1.8}, "in_equilibrium_with": ["solid V₃O₇ from the Materials Project", "solid V₃O₇(OH) from OQMD"]}, "unpaired_electrons": {"+1": 0, "0": 1}, "capture_of_a_carrier": {"charge_before": 0, "captures": "hole", "zero_phonon_line_eV": 2.98, "relaxation_energy_eV": 0.58, "mean_phonon_energy_meV": 95, "huang_rhys_factor": 6.1, "classical_barrier_to_nonradiative_capture_eV": 2.49, "emission_peak_if_radiative_eV": 2.4, "emission_width_at_300_K_eV": 0.57}}, "structure": {"cell": {"a": 3.529, "b": 9.737, "c": 11.371}, "sites": [["V", "8f", 0, 0.2031, 0.1047], ["O", "4c", 0, 0.2706, 0.25], ["O", "8f", 0, 0.0433, 0.1197], ["O", "8f", 0, 0.2506, 0.5682]], "relaxed_in": "r²SCAN+rVV10", "starting_structure": "a calculated one from the Alexandria database"}, "ground_state": {"method": "r²SCAN+rVV10", "program": "our DFT code", "energy_above_hull_meV_per_atom": 58, "magnetic_order": "none"}, "notes_on_the_results": {"notes": ["Charges from +1 to −1 were calculated, in a supercell of 70 atoms whose images lie 9.7 Å apart. There, at one mean-value k-point, away from Γ, VASP relaxed a range of defect structures with PBEsol, and then, with r²SCAN+rVV10, the best at each charge that the defect held. A relaxation stops, often at its first step in the second functional, once it is predicted to gain under 4 meV more in the first or 8 meV in the second, and that gain is counted. One that runs out of steps may have up to 50 meV left. The size correction (after Kumagai and Oba) uses a static permittivity of 3.4 to 17.3 by axis.", "Aligned by the mean electrostatic potential, HSE06's valence-band top lies 0.62 eV below r²SCAN+rVV10's, and its conduction-band bottom 0.63 eV above r²SCAN+rVV10's, whose gap is 2.46 eV with the supercell's settings. Unless it is said below, a deep level stays put while those edges move, so its depth changes by that edge's shift.", "At the level (+1/0) the electron is localised on a single V (one with 5 O neighbours). Its energy is taken from the orbital that it fills, in the distorted cell with that orbital empty, since r²SCAN would spread it out, and moves with the conduction-band bottom from r²SCAN to HSE06. It isn't known whether the defect can turn negative, since no starting structure put a second electron into the first one's distortion.", "At a charge of +1, it has 1 O at 1.04 Å. At a charge of 0 the defect has the localised electron. 68% of its orbital is on one V, with 16% on another V nearby. The first V's 5 bonds to O, of 1.58 to 2.01 Å, lengthen by between 0.00 and 0.09 Å.", "By these energies the crystal can't form from O₂ at 1000 K and 1 bar (−1.10 eV for O), so the growth that needs the least of that gas is taken, whether or not it is the best. From H₂ gas at 1000 K and 1 bar, whatever else that would form, H⁺ costs −2.87 eV with the Fermi level at the valence-band top.", "At a charge of 0 the defect can capture a hole from the valence-band top, which frees 2.98 eV. The atoms then move, and give 0.58 eV to phonons, so the emission peaks at 2.40 eV. Of that relaxation, 0.27 eV is the correction for the cell's size, mostly for the ions' polarisation beyond it. The motion and its forces are only those within the cell. By the forces that set off that motion, the phonons' mean energy is 95 meV, and so the Huang–Rhys factor is 6.1. That makes the band 0.55 eV wide at half its height in the cold, and 0.57 eV at 300 K. The two states' parabolas cross 2.5 eV up, which is the classical barrier to capture without light. Any error in HSE06's gap passes into these energies. Stiff modes rule the phonons' mean energy, so the Huang–Rhys factor is a lower bound. The hole is taken from its band's edge, though by this method it first traps itself in this crystal, by 0.49 eV, which would lower the zero-phonon line by as much. In our tests in GaN, this method's emission peaks were 0.15 to 0.9 eV too low.", "As a check, the structure that traps the electron was relaxed in r²SCAN+rVV10 without it, at a charge of +1. It ended 0.04 eV below the state that is counted. The values leave that gain out.", "By this method an electron also traps itself in the perfect crystal, by 0.21 eV, so no more than the rest of its depth binds it to the defect.", "Steam and hydrogen's other gaseous compounds are counted only as solids at 0 K, so in a crystal that hydrogen reduces easily the true formation energy is higher. With the Fermi level less than 1.78 eV above the valence-band top its energy is below zero, so it would form until it had pushed the Fermi level back.", "At a charge of −1, where it isn't stable, the last carriers may be the band's own, which only so small a cell holds near the defect. Only its likeliest places were calculated, so a lower one may have been missed. Only the nearest neighbours are listed, so longer bonds may be left out. In such a compound of V, HSE06's gap may be too wide as well as too narrow, and the levels' depths err with it. The edges' error also passes into the formation energies of charged states, and of those with a shallow or localised carrier.", "The remaining notes are on the crystal's structure and ground state.", "The crystal lies 58 meV per atom above another structure of this formula, one from our own calculations in space group P4/n.", "Another structure of this formula, a measured one (COD 2020756) in space group Pmmn, lies 44 meV per atom below the crystal."], "on_the_method": {"known_error": "This sort of defect wasn't checked systematically, but donors' levels deeper than 0.1 eV were 0.4 eV from measured ones on average, and anion vacancies' 0.6 eV; formation energies were 0.5 eV off for Schottky and Frenkel pairs, nearly all in halides, and a like calculation of neutral oxygen vacancies was 0.8 eV off."}}, "run_times": {"this_property": ["Our DFT code, r²SCAN single point, 2 runs (14 atoms): 4 s (48 k-points) and 14 s (192 k-points) on 4 vCPUs (AMD EPYC).", "Our DFT code, r²SCAN single point with band energies, 4 runs (14 atoms, 48 k-points): from 6 s (bands at 10 k-points) to 15 s (bands at 77 k-points) on 4 vCPUs (AMD EPYC), summing to 40 s.", "Our DFT code, HSE06 single point with band energies (14 atoms, 54 k-points, bands at 5 k-points): 76 s on 16 vCPUs (AMD EPYC).", "Our DFT code, r²SCAN single point with band energies (14 atoms, 96 k-points, bands at 4 k-points): 9 s on 4 vCPUs (AMD EPYC).", "Our DFT code, r²SCAN DFPT Γ-point phonons, permittivity and Born charges with their ground state (14 atoms, 80 k-points, further k-points of its own for the field's response): 30 s on 16 vCPUs (Intel Xeon).", "pydefect, finite-size charge corrections, 21 runs: 2 to 5 s each on 4 vCPUs (AMD EPYC), summing to 64 s.", "Its runs, timed or not, include those on the perfect crystal, and any on an element, but not those behind its hull of competing phases."]}}